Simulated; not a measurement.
{"formula": "CrV3Se6", "space_group": "P-1", "property": "lattice thermal conductivity", "of": {"temperature_K": 300}, "method": {"name": "the phonons' Boltzmann equation with three-phonon, four-phonon and isotope scattering but none by electrons or spins, and wave-like tunnelling between branches, on forces from r²SCAN", "program": "The DFT code, phono3py 4.13 and FourPhonon 1.3, with our own scripts for the force constants", "known_error": "In our test on six metals, against the lattice's part in published calculations that have the electrons' scattering, three came within 15% and three were about 2 to 4 times too high, and four carbides and nitrides that we checked for their high values were 4 to 9 times too high."}, "notes": ["The crystal is taken as perfectly ordered, and any mixing of its elements on one kind of site, as in a solid solution, would usually lower the conductivity, and greatly if their masses differ widely.", "The conductivity is a mean over directions, for the perfect lattice as it is at 0 K, whether or not that survives to this temperature.", "The force constants were fitted to the forces in 142 randomly displaced supercells, without the long-range forces of Born charges, which need a gap.", "The forces are those of the ferromagnetic state that was calculated, at 0 K. Heat that the spins carry is left out, and so is their scattering of phonons. That scattering would lower the lattice's part, above all where the spins are disordered.", "In r²SCAN the crystal has no gap, or one of under 0.1 eV. Heat that electrons carry, which is most of a good metal's, is left out, and so is their scattering of phonons. In our test, InAs, InSb and black phosphorus, whose calculated gaps are under 0.1 eV, came within 13% of their measured conductivities. Cu, TiC and θ-TaN came within 15% of the lattice's part in published calculations that have that scattering, but W was 4 times as high. Al was about 2 to 3.5 times as high as published even without it. TiN, HfN, TaC and NbC, which were checked for their high values, were 4 to 9 times as high as published lattice parts.", "The strongest bonds set the cubic forces' share, which says little of a loosely held atom.", "The carriers' medians are weighted by the heat that each mode carries, and that of the free path needn't be the product of the other two. These medians follow whichever modes still carry the heat, so more scattering can raise them.", "Branches are counted from the lowest at each wavevector.", "The phonons' mesh has 1,089 wavevectors, and a listed mode's share of the heat is that of all its equivalent wavevectors together. The modes nearest Γ also stand for the longer waves that the mesh misses, so their shares, and those of the lowest frequencies, depend on the mesh.", "Tunnelling between branches is in the conductivity, and is left out of the shares of the heat and of the medians.", "An element's sites are numbered in the order in which the structure lists them.", "The heat capacity and the diffusivity too are the vibrations' alone.", "The supercells' electrons are smeared by 0.2 eV, which weakens any anomaly that comes from the Fermi surface.", "Wavevectors q are in the reciprocal axes of the conventional cell.", "The remaining notes are on the crystal's structure and ground state.", "Without a U, r²SCAN can turn an insulating sulfide or selenide with moments into a metal, as r²SCAN did GaV₄S₈ in our tests, though most such metals had no gap in HSE06 either.", "r²SCAN can give a metal moments that are too large, or that the real one lacks, and can choose the wrong order."], "values": {"conductivity_W_per_m_K": 1.8, "conductivity_by_axis_W_per_m_K": {"a": 2.0, "b": 1.9, "c": 1.8}, "principal_conductivities_W_per_m_K": [1.6, 1.9, 2.1], "isotopically_pure_conductivity_W_per_m_K": 1.9, "conductivity_in_100_nm_grains_W_per_m_K": 1.5, "conductivity_by_axis_within_one_100_nm_grain_W_per_m_K": {"a": 1.7, "b": 1.6, "c": 1.4}, "frequency_below_which_heat_is_carried_in_100_nm_grains_cm-1": {"50%": 56, "90%": 149}, "percent_of_heat_by_the_lowest_three_branches_in_100_nm_grains": 70, "lattice_thermal_diffusivity_mm2_per_s": 0.96, "isochoric_heat_capacity_MJ_per_m3_K": 1.92, "heat_carriers": {"median_free_path_nm": 15, "median_speed_km_per_s": 2.3, "median_lifetime_ps": 6.3, "percent_of_heat_capacity_that_carries_half_the_heat": 1.1}, "frequency_below_which_heat_is_carried_cm-1": {"50%": 49, "90%": 134}, "percent_of_heat_by_frequency_cm-1": {"0 to 20": 9, "20 to 40": 27, "40 to 60": 27, "60 to 80": 13, "80 to 100": 6, "100 to 120": 5, "120 to 140": 3, "140 to 160": 3, "160 to 180": 2, "over 180": 4}, "percent_of_heat_by_branch": {"1": 21, "2": 26, "3": 29, "4": 2, "5": 2, "6": 2, "7 to 30": 18}, "modes_that_carry_the_most_heat": [{"branch": 3, "at": "q = (0, 0, 1/9)", "equivalent_wavevectors": 2, "frequency_cm-1": 24, "speed_km_per_s": 3.8, "lifetime_ps": 58, "percent_of_heat": 3.7}, {"branch": 3, "at": "q = (1/11, 0, −1/11)", "equivalent_wavevectors": 2, "frequency_cm-1": 26, "speed_km_per_s": 4.5, "lifetime_ps": 31, "percent_of_heat": 2.6}, {"branch": 3, "at": "q = (0, 1/11, 0)", "equivalent_wavevectors": 2, "frequency_cm-1": 26, "speed_km_per_s": 4.4, "lifetime_ps": 21, "percent_of_heat": 1.7}, {"branch": 3, "at": "q = (−1/11, 1/11, 1/11)", "equivalent_wavevectors": 2, "frequency_cm-1": 30, "speed_km_per_s": 4.4, "lifetime_ps": 16, "percent_of_heat": 1.2}, {"branch": 3, "at": "q = (1/11, 0, 2/99)", "equivalent_wavevectors": 2, "frequency_cm-1": 32, "speed_km_per_s": 4.4, "lifetime_ps": 14, "percent_of_heat": 1.1}, {"branch": 3, "at": "q = (1/11, −1/11, 2/99)", "equivalent_wavevectors": 2, "frequency_cm-1": 28, "speed_km_per_s": 4.3, "lifetime_ps": 13, "percent_of_heat": 1.0}, {"branch": 2, "at": "q = (1/11, 0, −1/11)", "equivalent_wavevectors": 2, "frequency_cm-1": 16, "speed_km_per_s": 2.8, "lifetime_ps": 32, "percent_of_heat": 1.0}, {"branch": 2, "at": "q = (0, 1/11, 0)", "equivalent_wavevectors": 2, "frequency_cm-1": 16, "speed_km_per_s": 2.8, "lifetime_ps": 30, "percent_of_heat": 0.9}], "heat_capacity_weighted_anharmonic_linewidth_percent_of_frequency": 3.0, "cubic_forces_at_classical_thermal_displacements_percent_of_harmonic": 20, "four_phonon_percent_of_heat_carrying_phonons_scattering": 10, "tunnelling_percent_of_conductivity": 13}, "structure": {"cell": {"a": 6.299, "b": 6.202, "c": 6.96, "alpha": 89.56, "beta": 117.48, "gamma": 118.35}, "sites": [["Cr", "1a", 0, 0, 0], ["V", "1g", 0, 0.5, 0.5], ["V", "2i", 0.3534, 0.1993, 0.5287], ["Se", "2i", 0.1517, 0.9082, 0.7419], ["Se", "2i", 0.1756, 0.7656, 0.2663], ["Se", "2i", 0.5056, 0.5973, 0.7576]], "relaxed_in": "r²SCAN", "starting_structure": "a calculated one from the Alexandria database"}, "ground_state": {"method": "r²SCAN", "program": "dft", "energy_above_hull_meV_per_atom": 53, "magnetic_order": "ferromagnetic"}, "notes_on_the_results": {"notes": ["The direction of the lowest principal value lies 8° from the normal to a and b.", "The conductivity would be 10% higher without four-phonon scattering, and unchanged in the relaxation-time approximation.", "Our own correction for the longest sound waves, which phono3py's mesh samples poorly, gives 10% of the conductivity.", "The grains' walls are taken to scatter every phonon. The conductivity in grains includes 0.24 W/(m K) of tunnelling, which was calculated again with the walls' scattering added to the modes' widths. The values by axis within one grain include tunnelling.", "Tunnelling isn't calculated again for the mean values without four-phonon scattering and with one isotope of each element, but is held at 0.24 W/(m K).", "By the fitted force constants, the lowest optical mode at Γ is 89 cm⁻¹, with 50% of its kinetic energy on Se (26% on Se3 and 21% on Se1) and 42% on V (25% on V1 and 17% on V2); and the lowest mode of the waves that double the cell, at q = (0, 0, 1/2), is 51 cm⁻¹, moving the atoms mostly along b, with 77% of its kinetic energy on Se (31% on Se2 and 24% on Se3) and 23% on V (17% on V2). A mode can be low because its atoms are heavy, so these shares needn't show which atom is held most loosely.", "A separate calculation of its harmonic spectrum, by frozen waves, found no imaginary mode at its own wavevectors."]}, "run_times": {"this_property": ["Drawing of randomly displaced supercells: 1 s on 4 vCPUs (Intel Xeon).", "r²SCAN single point, 146 runs (spin-polarised): from 42 s (30 atoms, 36 k-points) to 4.4 min (50 atoms, 48 k-points) on 16 vCPUs (AMD EPYC), summing to 3.9 h.", "phono3py and FourPhonon, phonon Boltzmann transport with three-phonon scattering and randomly sampled four-phonon processes, after a fit of force constants to given forces (10 atoms, 1,089 three-phonon q-points): 13 min on 16 vCPUs (AMD EPYC).", "Together these used 66 vCPU-hours."]}}